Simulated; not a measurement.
{"material": "amorphous Si₅₇N₂₈H₁₅ at 2.643 g/cm³", "family": "covalent amorphous films", "design": {"base": "Si", "second": "H", "second_percent": 15, "third": "N", "third_percent": 28, "fourth": null, "fourth_percent": 0, "packing": 104}, "nominal_atomic_percent": {"H": 15.0, "N": 28.0, "Si": 57.0}, "method": "One cell of this glass, which learned potentials quenched from the melt and DFT then relaxed. One cell's values scatter about the glass's. Springs hindered gas molecules from forming while it was hot, and where there is Si they also hinder any O from bonding to C or H. The density is an input. So fast a quench leaves far more dangling bonds than a real film has, and the composition may really crystallise or unmix. VASP then calculated the cells in r²SCAN+rVV10 at one k-point, without spin. A cell counts as relaxed if no force is over 0.15 eV/Å. A learned potential proposes how the ions follow a strain or a field, and directions in which it slides are pinned. That can leave one cell's modulus a fifth too high. The moduli are Voigt's averages, an upper bound. Neighbours are counted within 0.4 Å of the sum of their covalent radii but not across four-membered rings, and their means are over the atoms other than hydrogen. The mean bond length averages each kind of bond's median, and leaves out bonds to hydrogen. The formation energy is from the elements' crystals and molecules, whose runs had their own cutoff and k-meshes, with no correction. The electrons' responses are plain r²SCAN's. The spectrum is of independent electrons on a finer mesh, with the empty bands raised by HSE06's shift. The index is at 633 nm, from ε∞ in a finite field, with that spectrum's dispersion. A defect's absorption can pull a cell's index below √ε∞.", "check_against_measurements": {"summary": "Against measurements on deposited films, at their measured densities, this method's mean error, and its root-mean-square error in a change, were: Young's modulus 15% high and 31% (9 cases, and 4 with no value); index 31% high and 76% (10 cases, and 7 with no value); dielectric constant κ 4% low and 23% (13 cases, and 1 with no value). Over amorphous materials of all sorts, they were 1% high and 2% for 50 bond lengths, and 1% high and 13% for 53 coordination numbers. The index did no better than predicting no change. No formation energy or thermal conductivity was compared.", "properties": {"Young's modulus": {"bar": "missed, with an error in a change of 31%, against a bar of 22% and 143% for predicting no change", "least_change_taken_as_resolved": "37%"}, "dielectric constant κ": {"bar": "missed, with an error in a change of 23%, against a bar of 15% and 40% for predicting no change", "least_change_taken_as_resolved": "27%"}, "mean bond length": {"bar": "missed, with an error in a change of 2.7% among films, against a bar of 2% and 22% for predicting no change", "least_change_taken_as_resolved": "4%"}, "mean coordination number": {"bar": "missed, with an error in a change of 13% (15% among films), against a bar of 10% and 69% for predicting no change", "least_change_taken_as_resolved": "17%"}}, "failed": {"refractive index": "an error in a change of 76%, against a bar of 3.5% and 18% for predicting no change"}}, "atoms_in_the_cell": {"H": 17, "N": 31, "Si": 63}, "density_g_per_cm3": 2.643, "youngs_modulus_gpa": 150.966, "mean_coordination": 3.734, "mean_bond_length_angstrom": 2.018, "formation_energy_ev_per_atom": -0.365, "pressure_gpa": 3.579, "bulk_modulus_gpa": 111.014, "shear_modulus_gpa": 59.279, "hse06_gap_between_levels_at_gamma_ev": 0.67, "failures": ["It gave no response to a field. Its ε∞ was very uneven or far too large, as a level in the gap can make it, and is left out."], "structure_from_the_learned_potential": {"cubic_cell_side_angstrom": 11.174, "positions_angstrom": {"H": [[1.434, 4.519, 1.725], [10.32, 8.604, 11.085], [3.423, 6.629, 1.161], [1.025, 1.853, 1.534], [8.6, 1.989, 7.012], [0.499, 3.476, 4.509], [1.797, 3.333, 6.731], [2.654, 10.899, 0.05], [0.029, 2.431, 5.889], [5.607, 8.873, 3.452], [9.657, 3.633, 5.642], [3.56, 8.499, 2.223], [1.459, 0.67, 6.433], [10.234, 7.41, 4.372], [10.173, 1.587, 1.303], [10.752, 3.567, 3.189], [8.009, 4.033, 8.098]], "N": [[4.238, 6.768, 4.157], [9.168, 4.828, 1.34], [5.556, 1.99, 3.856], [0.626, 10.042, 8.335], [0.091, 10.939, 11.004], [3.608, 0.711, 5.341], [8.441, 9.748, 4.584], [1.337, 7.942, 6.642], [2.739, 9.331, 4.57], [1.453, 6.757, 4.082], [9.802, 8.584, 6.778], [1.083, 1.616, 9.051], [2.986, 2.39, 3.087], [9.098, 5.343, 9.818], [0.153, 4.404, 8.344], [8.429, 11.164, 0.227], [11.046, 7.257, 8.966], [0.721, 0.794, 3.917], [10.023, 10.447, 2.35], [7.798, 10.625, 7.12], [0.083, 9.368, 4.546], [9.532, 5.902, 7.01], [0.556, 3.572, 3.495], [4.139, 10.982, 2.666], [0.131, 6.399, 0.528], [8.452, 2.665, 11.03], [11.107, 3.655, 10.902], [1.516, 9.966, 2.141], [10.162, 0.129, 6.146], [9.593, 0.711, 8.979], [1.7, 8.609, 10.778]], "Si": [[6.579, 3.992, 7.753], [9.45, 4.063, 10.998], [8.155, 7.668, 2.056], [2.428, 6.568, 6.936], [0.838, 3.287, 9.473], [3.81, 4.148, 5.668], [6.862, 1.486, 4.902], [4.517, 6.984, 5.87], [6.01, 5.328, 0.113], [10.003, 0.187, 0.914], [5.371, 3.728, 3.867], [7.552, 4.556, 4.125], [0.043, 0.214, 9.324], [10.236, 5.726, 8.576], [7.686, 6.354, 10.007], [5.625, 7.377, 3.275], [10.29, 4.978, 5.737], [0.218, 7.72, 10.619], [7.398, 8.758, 10.228], [4.408, 1.421, 10.559], [3.383, 6.411, 9.009], [9.042, 0.625, 7.336], [10.936, 6.201, 3.865], [0.316, 1.038, 5.584], [4.868, 7.048, 1.103], [6.848, 7.525, 8.07], [7.701, 2.471, 1.517], [4.049, 1.184, 3.726], [3.138, 8.599, 9.75], [2.412, 10.141, 8.065], [5.962, 5.174, 5.943], [3.386, 10.261, 5.897], [5.958, 1.934, 7.103], [0.07, 8.479, 7.732], [3.581, 3.945, 2.454], [4.967, 10.976, 1.074], [0.297, 10.441, 3.229], [1.478, 10.105, 0.425], [9.89, 9.726, 5.522], [7.743, 6.893, 4.291], [8.638, 7.299, 6.548], [8.716, 2.5, 3.828], [3.735, 1.974, 6.605], [2.872, 5.716, 3.931], [6.648, 10.0, 8.274], [1.09, 4.625, 6.869], [8.476, 9.836, 2.852], [7.123, 10.416, 5.5], [1.388, 8.306, 4.946], [3.046, 9.672, 2.906], [5.375, 9.141, 6.394], [10.022, 6.305, 1.722], [0.998, 4.911, 0.374], [1.305, 2.101, 2.946], [7.479, 4.738, 1.828], [7.22, 0.203, 1.538], [4.386, 3.62, 0.228], [5.579, 5.755, 8.8], [2.785, 1.207, 8.722], [6.214, 0.943, 9.181], [8.335, 1.176, 10.127], [2.722, 4.511, 10.096], [5.114, 8.963, 10.999]]}}, "structure_relaxed_by_dft": {"cubic_cell_side_angstrom": 11.174, "positions_angstrom": {"H": [[1.387, 4.512, 1.766], [10.296, 8.59, 11.127], [3.396, 6.64, 1.113], [0.95, 1.927, 1.534], [8.588, 2.006, 6.985], [0.907, 3.635, 4.579], [1.792, 3.372, 6.79], [2.645, 10.909, 0.011], [0.108, 2.424, 5.934], [5.641, 8.914, 3.396], [9.697, 3.584, 5.776], [3.549, 8.498, 2.177], [1.461, 0.559, 6.402], [10.258, 7.366, 4.443], [10.184, 1.602, 1.317], [10.773, 3.462, 3.599], [7.996, 4.01, 8.074]], "N": [[4.238, 6.808, 4.164], [9.169, 4.799, 1.36], [5.564, 1.989, 3.813], [0.617, 10.046, 8.324], [0.076, 10.956, 10.986], [3.562, 0.735, 5.286], [8.438, 9.734, 4.545], [1.314, 7.939, 6.628], [2.716, 9.332, 4.54], [1.459, 6.735, 4.071], [9.789, 8.595, 6.771], [1.08, 1.619, 9.033], [3.0, 2.403, 3.011], [9.117, 5.326, 9.842], [0.174, 4.441, 8.372], [8.422, 0.009, 0.221], [11.024, 7.272, 8.974], [0.718, 0.814, 3.896], [10.022, 10.45, 2.333], [7.81, 10.61, 7.092], [0.079, 9.377, 4.53], [9.546, 5.898, 7.009], [0.628, 3.594, 3.597], [4.122, 10.989, 2.628], [0.124, 6.381, 0.547], [8.397, 2.672, 11.024], [11.095, 3.63, 10.908], [1.507, 9.978, 2.116], [10.147, 0.144, 6.11], [9.581, 0.73, 8.959], [1.677, 8.609, 10.761]], "Si": [[6.547, 3.96, 7.777], [9.438, 4.039, 11.018], [8.16, 7.615, 2.037], [2.427, 6.579, 6.92], [0.831, 3.287, 9.474], [3.767, 4.147, 5.647], [6.881, 1.49, 4.851], [4.51, 7.035, 5.885], [6.011, 5.344, 0.117], [9.997, 0.206, 0.906], [5.397, 3.735, 3.883], [7.561, 4.581, 4.207], [0.03, 0.22, 9.304], [10.232, 5.735, 8.59], [7.732, 6.345, 10.08], [5.601, 7.414, 3.255], [10.297, 4.93, 5.759], [0.199, 7.71, 10.636], [7.397, 8.741, 10.297], [4.424, 1.419, 10.508], [3.357, 6.386, 8.998], [9.032, 0.637, 7.312], [10.943, 6.165, 3.9], [0.335, 1.028, 5.576], [4.841, 7.057, 1.094], [6.943, 7.448, 8.177], [7.651, 2.457, 1.538], [4.045, 1.197, 3.682], [3.121, 8.586, 9.734], [2.398, 10.136, 8.034], [5.891, 5.153, 5.959], [3.366, 10.283, 5.852], [5.966, 1.896, 7.059], [0.057, 8.481, 7.73], [3.641, 3.962, 2.435], [4.957, 10.984, 1.043], [0.296, 10.455, 3.215], [1.463, 10.116, 0.402], [9.88, 9.73, 5.501], [7.694, 6.922, 4.314], [8.647, 7.292, 6.549], [8.722, 2.563, 3.774], [3.739, 1.977, 6.564], [2.9, 5.729, 3.895], [6.65, 9.913, 8.218], [1.093, 4.663, 6.89], [8.488, 9.797, 2.809], [7.129, 10.423, 5.463], [1.371, 8.299, 4.926], [3.035, 9.669, 2.879], [5.341, 9.217, 6.351], [10.03, 6.266, 1.765], [0.983, 4.882, 0.404], [1.305, 2.136, 2.942], [7.485, 4.735, 1.878], [7.201, 0.191, 1.528], [4.406, 3.625, 0.184], [5.566, 5.748, 8.826], [2.783, 1.214, 8.689], [6.227, 0.87, 9.13], [8.315, 1.18, 10.11], [2.703, 4.5, 10.108], [5.077, 8.97, 10.995]]}}, "run_times": ["melt and quenches on learned NEPs in LAMMPS, and an anneal on PET-MAD-S 1.6, 6 runs (111 to 112 atoms): 3,337 to 4,588 s each on 4 vCPUs (AMD EPYC, Intel Xeon).", "r²SCAN+rVV10 relaxation in VASP, 6 runs (111 to 112 atoms): 277 to 722 s each on 16 vCPUs (AMD EPYC).", "r²SCAN response to a field in VASP, with no result: 66 s on 16 vCPUs (AMD EPYC).", "r²SCAN+rVV10 elastic constants in VASP, 6 runs (111 to 112 atoms): 583 to 1,576 s each on 16 vCPUs (AMD EPYC, Intel Xeon).", "HSE06 levels in VASP, 4 runs (111 to 112 atoms): 97 to 166 s each on 16 vCPUs (AMD EPYC, Intel Xeon).", "r²SCAN optical spectrum in VASP, 4 runs (111 to 112 atoms): 312 to 821 s each on 16 vCPUs (AMD EPYC, Intel Xeon).", "r²SCAN response to a field in VASP, 3 runs (111 to 112 atoms): 855 to 1,987 s each on 16 vCPUs (AMD EPYC, Intel Xeon).", "r²SCAN+rVV10 force constants in VASP, 3 runs (111 to 112 atoms): 536 to 571 s each on 16 vCPUs (AMD EPYC, Intel Xeon)."]}